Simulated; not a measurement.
{"formula": "FeRh4Zn2Si", "space_group": "P4/mmm", "property": "relaxed structure and formation energy", "method": {"name": "r²SCAN", "program": "dft", "known_error": "On magnetic metals in our tests, it missed measured formation enthalpies by 0.08 eV per atom and volumes by 2% on average. Its competing phases and elements may have used any of our builds. Put on one zero, their energies agreed within 0.13 meV per atom in nine of ten, but about one magnetic run in fifty ended in another state."}, "notes": ["A learned potential took the relaxation's first steps, and DFT finished it. No distortion of lower symmetry was looked for, except any that an order of spins or orbitals brings, so the crystal may be unstable against one.", "The hull is built from a list of measured and predicted phases of these elements, in the same method. Most of those were relaxed by a learned potential and then loosely by DFT, which in a few left the potential's cell as it was.", "In our tests the cohesive energies of 22 transition metals missed by 0.4 eV per atom on average, and a compound carries its elements' errors in proportion.", "The states at the Fermi level are averaged over about 0.1 eV.", "A label such as Zn1 counts that element's sites, in the structure's order.", "Our list of phases has no other structure of this formula, so none was compared.", "r²SCAN puts the magnetic metals Cr, Fe and Co too low in energy beside many of their compounds, so one that has been made can seem unstable, most of all where that element is among its competing phases. In our tests, the formation energies of CoSb, Co₂P, Zr₂Co, HfCo₂, FeGe, FeSi and Cr₃Si lay about 0.1 to 0.2 eV per atom above measured ones, but those of Pt's alloys with Cr or Fe (CrPt₃, FePt, FePt₃ and Fe₃Pt) lay about as far below.", "r²SCAN can give a metal moments that are too large, or that the real one lacks, and can choose the wrong order."], "values": {"formation_energy_eV_per_atom": -0.586, "energy_above_hull_meV_per_atom": 2, "cohesive_energy_eV_per_atom": 4.84, "band_gap_eV": 0.0, "states_at_fermi_level_per_eV_per_atom": 0.16, "unenhanced_sommerfeld_coefficient_mJ_per_K2_per_mol_of_atoms": 0.37, "density_g_per_cm3": 9.99, "volume_Å3_per_atom": 13.01, "magnetic_order": "ferromagnetic", "kind_of_order_is_decided_in_this_method": true, "net_moment_μB_per_formula_unit": 4.56, "dimensions_of_bonding": 3, "is_polar": false, "nearest_neighbours_Å": {"Rh–Si": 2.54, "Rh–Zn": 2.54, "Fe–Rh": 2.6}, "neighbours": {"Fe": "8 Rh at 2.60 Å and 6 Zn (4 at 2.96 and 2 at 2.98 Å)", "Rh": "4 Zn (2 at 2.54 and 2 at 2.60 Å), 2 Si at 2.54 Å, 2 Fe at 2.60 Å and 6 Rh (1 at 2.87, 4 at 2.96 and 1 at 3.09 Å)", "Zn1": "8 Rh at 2.54 Å, 4 Si at 2.96 Å and 2 Fe at 2.98 Å", "Zn2": "8 Rh at 2.60 Å, 4 Fe at 2.96 Å and 2 Si at 2.98 Å", "Si": "8 Rh at 2.54 Å and 6 Zn (4 at 2.96 and 2 at 2.98 Å)"}, "lowest_mixture_of_other_formulas": [{"formula": "Rh3Zn2Si", "space_group": "Cmmm", "share_of_atoms": 0.639, "formation_energy_eV_per_atom": -0.696, "structure_is_from": "Alexandria"}, {"formula": "Fe3Rh4Zn", "space_group": "R-3m", "share_of_atoms": 0.296, "formation_energy_eV_per_atom": -0.339, "structure_is_by_analogy": true}, {"formula": "Rh3Si2", "space_group": "P-3m1", "share_of_atoms": 0.046, "formation_energy_eV_per_atom": -0.858, "structure_is_from": "the Materials Project"}, {"formula": "Fe3Rh", "space_group": "P4/mmm", "share_of_atoms": 0.018, "formation_energy_eV_per_atom": -0.165, "structure_is_from": "Alexandria"}], "energy_above_that_mixture_meV_per_atom": 2}, "structure": {"cell": {"a": 4.179, "c": 5.96}, "sites": [["Fe", "1a", 0, 0, 0], ["Rh", "4i", 0, 0.5, 0.2592], ["Zn", "1b", 0, 0, 0.5], ["Zn", "1c", 0.5, 0.5, 0], ["Si", "1d", 0.5, 0.5, 0.5]], "relaxed_in": "r²SCAN", "before_relaxation": {"source": "a calculated one from the Open Quantum Materials Database", "space_group": "P4/mmm", "cell": {"a": 4.221, "c": 6.012}, "sites": [["Fe", "1a", 0, 0, 0], ["Rh", "4i", 0, 0.5, 0.259], ["Zn", "1b", 0, 0, 0.5], ["Zn", "1c", 0.5, 0.5, 0], ["Si", "1d", 0.5, 0.5, 0.5]]}}, "notes_on_the_results": {"notes": ["The formation energy is relative to ferromagnetic bcc Fe, fcc Rh, hcp Zn and diamond Si."]}, "run_times": {"relaxation_and_ground_state": ["The learned potential PET-OMat, first guess at the structure, which DFT may not use (8 atoms): 6 s on 4 vCPUs (AMD EPYC).", "r²SCAN single point, 6 runs (8 atoms): from 9 s (96 k-points, spin-polarised) to 24 s (864 k-points, spin-polarised) on 4 vCPUs (AMD EPYC), summing to 85 s.", "r²SCAN single point, 7 runs (spin-polarised): from 8 s (16 atoms, 245 k-points, light settings) to 19 s (32 atoms, 128 k-points, light settings) on 16 vCPUs (AMD EPYC), summing to 88 s.", "r²SCAN relaxation (8 atoms, 392 k-points, spin-polarised, 6 steps): 12 s on 16 vCPUs (AMD EPYC).", "r²SCAN single point (8 atoms, 490 k-points, spin-polarised, light settings): 30 s on 4 vCPUs (AMD EPYC).", "r²SCAN single point with band energies (8 atoms, 864 k-points, bands at 207 k-points, spin-polarised): 17 s on 16 vCPUs (AMD EPYC).", "Together these used 39 vCPU-minutes."]}}